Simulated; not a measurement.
{"formula": "Co2TiAl", "space_group": "Fm-3m", "property": "relaxed structure and ground state", "method": {"name": "PBE+D3", "program": "dft", "in_general": "The crystal is relaxed with density functional theory in a plane-wave PAW code, using PBE+D3, with spin. That is PBE, a GGA functional, with the D3(BJ) correction for dispersion forces. DFT starts from a learned potential's guess (PET-MAD or PET-OMat) where that lies near the starting structure, and from the starting structure too where the guess goes far. A few collinear magnetic orders are tried wherever a moment survives, and the relaxation keeps the starting symmetry unless such an order lowers it. All this is at 0 K, for perfectly ordered crystals, without zero-point energy, spin–orbit coupling or a Hubbard U."}, "structure": {"cell": {"a": 5.762}, "sites": [["Co", "8c", 0.25, 0.25, 0.25], ["Ti", "4a", 0, 0, 0], ["Al", "4b", 0.5, 0.5, 0.5]], "relaxed_in": "PBE+D3", "starting_structure": "a calculated one from the Materials Project", "before_relaxation": {"space_group": "Fm-3m", "cell": {"a": 5.799}, "sites": [["Co", "8c", 0.25, 0.25, 0.25], ["Ti", "4a", 0, 0, 0], ["Al", "4b", 0.5, 0.5, 0.5]]}}, "values": {"volume_Å3_per_atom": 11.96, "density_g_per_cm3": 6.69, "formation_energy_eV_per_atom": -0.66, "band_gap_eV": 0.0, "magnetic_order": "ferromagnetic", "net_spin_moment_μB_per_formula_unit": 1.0, "largest_atomic_spin_moment_μB": 0.6}, "notes_on_the_results": {"notes": ["Relaxed Co₂TiAl: space group Fm-3m, 4 atoms in the primitive cell, 11.96 Å³ per atom, 6.69 g/cm³", "Neighbours: Co has 4 Ti at 2.50 Å, 4 Al at 2.50 Å and 6 Co at 2.88 Å. Ti has 8 Co at 2.50 Å and 6 Al at 2.88 Å. Al has 8 Co at 2.50 Å and 6 Ti at 2.88 Å.", "Formation energy: −0.660 eV per atom, from ferromagnetic hcp Co (space group P6_3/mmc), ω-Ti (space group P6/mmm; PBE+D3 puts this form 15 meV per atom lower than hcp Ti) and fcc Al (space group Fm-3m).", "Magnetism: ferromagnetic, with a net moment of 1.00 μB per formula unit (μ₀M = 0.243 T). The moments within atomic spheres, whose radii are about 0.4 of each atom's shortest bond and so grow with it, are Co 0.60, Ti −0.09 μB.", "This is the lowest state found from eight collinear starts. On the structure relaxed from parallel spins, rougher runs with fewer k-points give the states these energies in meV per Co, by the share of Co–Co pairs that are opposed: parallel, 0; 1/3 at 2.88 Å, +7.2; 1/6 at 2.88 Å, +11.3; 2/3 at 2.88 Å (0.3 μB on Co), +24. With each relaxed and with the full k-points, the best other state lies 10.7 meV per Co higher. The list leaves out the state without moments, which lies at +30.", "Band gap (PBE+D3): none, so it is a metal. The density of states at the Fermi level, averaged over about 0.1 eV, is 0.36 per eV per atom. Its spin polarisation is 95%, in favour of the majority spin. It is a half-metal: the minority spin has a gap of 0.42 eV, with the Fermi level 0.33 eV above the gap's lower edge. But the average reaches an edge of that gap, so the polarisation isn't a half-metal's 100% in the other spin, and the crystal may only be near one."]}, "run_times": {"this_calculation": ["PBE+D3 single point, 7 runs: from 6 s (4 atoms, 9×9×9 k-mesh, light settings) to 57 s (8 atoms, 2,048 k-points, spin-polarised) on 4 vCPUs, summing to 2.1 min.", "PBE+D3 single point (16 atoms, 1,024 k-points, spin-polarised): 13 s on 16 vCPUs (AMD EPYC).", "PBE+D3 relaxation, 3 runs (spin-polarised, 4 steps): from 17 s (4 atoms, 9×9×9 k-mesh) to 43 s (8 atoms, 392 k-points) on 4 vCPUs (Intel Xeon), summing to 78 s.", "PBE+D3 relaxation, 2 runs (spin-polarised): 10 s (16 atoms, 196 k-points, 5 steps) and 11 s (8 atoms, 2,048 k-points, 4 steps) on 16 vCPUs (AMD EPYC).", "PBE+D3 single point, 5 runs (spin-polarised, light settings): from 5 s to 11 s (both of those: 8 atoms, 432 k-points) on 4 vCPUs, summing to 42 s.", "PBE+D3 single point with band energies, 2 runs (4 atoms, 16×16×16 k-mesh, spin-polarised): 19 s (bands at 5 k-points) and 22 s (bands at 145 k-points) on 4 vCPUs (Intel Xeon).", "s-dftd3, D3 dispersion energies at several volumes (4 atoms): 2 s on 4 vCPUs (AMD EPYC).", "Together these used 28 vCPU-minutes."]}}